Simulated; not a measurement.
{"formula": "La3Co4P4", "space_group": "Immm", "property": "altermagnetism and spin splitting", "method": {"name": "r²SCAN", "program": "dft", "known_error": "Its classing of a given order agreed with a second analysis for all 137 antiferromagnets in our tests, so it is as sure as the calculated order and structure."}, "notes": ["The remaining notes are on the crystal's structure and ground state.", "r²SCAN puts the magnetic metals Cr, Fe and Co too low in energy beside many of their compounds, so one that has been made can seem unstable, most of all where that element is among its competing phases.", "r²SCAN can give a metal moments that are too large, or that the real one lacks, and can choose the wrong order."], "caution": "The crystal's structure or ground state is in some doubt; see the notes after the results.", "structure": {"cell": {"a": 3.975, "b": 4.093, "c": 23.142}, "sites": [["La", "2a", 0, 0, 0], ["La", "4j", 0.5, 0, 0.1497], ["Co", "4i", 0, 0, 0.2488], ["Co", "4j", 0.5, 0, 0.4014], ["P", "4i", 0, 0, 0.4447], ["P", "4j", 0.5, 0, 0.3003]], "relaxed_in": "r²SCAN", "starting_structure": "a calculated one from the Open Quantum Materials Database"}, "values": {"is_altermagnet": false, "largest_spin_moment_within_a_sphere_μB": 0.96}, "ground_state": {"method": "r²SCAN", "program": "dft", "energy_above_hull_meV_per_atom": 147, "magnetic_order": "antiferromagnetic", "kind_of_order_is_decided_in_this_method": false}, "notes_on_the_results": {"notes": ["In the calculated order, spins are parallel out to 3.97 Å, and opposed in all of the Co1–Co2 pairs at 4.03 Å and in all at 4.05 Å. An element's sites are numbered as they come in the structure. The real crystal's pattern can be another.", "It isn't an altermagnet, since a translation takes one spin's atoms to the other's, which makes the two spins' bands the same at every k-point. None of the orders that were searched is one.", "The remaining notes are on the crystal's structure and ground state.", "The magnetic order is undecided, since the lowest states are too close to rank with confidence."]}}